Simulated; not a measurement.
{"formula": "LaMnCuC", "space_group": "P4/nmm", "property": "plasma frequency and Fermi velocity", "method": {"name": "r²SCAN", "program": "The DFT code and BoltzTraP2 26.3.1", "known_error": "In our tests on 28 metals, its plasma frequencies missed the measured ones by 13% in the median and were mostly too high, most of all in the magnets Fe and FeSn, at 1.7 and 2.6 times the measured."}, "notes": ["BoltzTraP2 interpolated the bands from 7020 irreducible k-points. The sums over the Fermi surface are at 300 K, without spin–orbit coupling. The plasma frequency is Drude's, unscreened. All electrons are taken to have one mean free path λ, which isn't calculated. Correlations that make electrons heavier are left out.", "These are the figures of the magnetic order that is given, and can change much with that order.", "The remaining notes are on the crystal's structure and ground state.", "r²SCAN can give a metal moments that are too large, or that the real one lacks, and can choose the wrong order."], "structure": {"origin_choice": 2, "cell": {"a": 3.45, "c": 10.577}, "sites": [["La", "2c", 0.25, 0.25, 0.2491], ["Mn", "2a", 0.75, 0.25, 0], ["Cu", "2b", 0.75, 0.25, 0.5], ["C", "2c", 0.25, 0.25, 0.8864]], "relaxed_in": "r²SCAN", "starting_structure": "a calculated one from the Alexandria database"}, "values": {"plasma_frequency_eV": 1.5, "rms_fermi_velocity_1e5_m_per_s": 2.17, "resistivity_times_mean_free_path_1e-16_ohm_m2": 51.6, "lowest_plasma_frequency_eV": 0.99, "highest_plasma_frequency_eV": 1.7, "resistivity_times_mean_free_path_along_best_axis_1e-16_ohm_m2": 42.2, "resistivity_times_mean_free_path_along_worst_axis_1e-16_ohm_m2": 92.9}, "ground_state": {"method": "r²SCAN", "program": "dft", "energy_above_hull_meV_per_atom": 148, "magnetic_order": "antiferromagnetic"}, "notes_on_the_results": {"notes": ["The plasma frequency is 1.70 eV in the ab plane and 0.99 along c, with a root mean square of 1.50. On their own k-mesh, these sums have 0.29 states per eV and atom at the Fermi level.", "The resistivity times λ is 42.2 × 10⁻¹⁶ Ω m² in the ab plane and 92.9 along c, with a harmonic mean of 51.6."]}, "run_times": {"this_property": ["r²SCAN single point with band energies, 23 runs (8 atoms, 726 k-points, spin-polarised): from 12 s (bands at 72 k-points) to 70 s (bands at 320 k-points) on 16 vCPUs, summing to 13 min.", "BoltzTraP2, band interpolation and Boltzmann transport, 5 runs (8 atoms, 10 bands): from 5 s (164 irreducible k-points) to 59 s (2,610 irreducible k-points) on 4 vCPUs (AMD EPYC), summing to 89 s.", "BoltzTraP2, band interpolation and Boltzmann transport (8 atoms, 10 bands, 7,020 irreducible k-points): 3.7 min on 32 vCPUs (Intel Xeon).", "Together these used 5.5 vCPU-hours."]}}